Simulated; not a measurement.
{"formula": "C16H13NO3", "space_group": "P2_1", "property": "relaxed structure and formation energy", "method": {"name": "r²SCAN+rVV10", "program": "dft", "known_error": "On molecular and organic crystals with hydrogen in our tests, none with a Hubbard U, it put 14 formation energies 0.1 eV per atom below their measured enthalpies, and made volumes 5% too small, on average. Its competing phases and elements may have used any of our builds. Put on one zero, their energies agreed within 0.13 meV per atom in nine of ten, but about one magnetic run in fifty ended in another state."}, "notes": ["The hull is built from a list of measured and predicted phases of these elements, in the same method. Most of those were relaxed by a learned potential and then loosely by DFT, which in a few left the potential's cell as it was.", "The formation energy leaves out zero-point energy, which matters with so much hydrogen, and in our tests those of compounds rich in N–H bonds lay 0.06 to 0.19 eV per atom below their measured enthalpies.", "The cohesive energy is relative to free atoms, and not to free molecules.", "An organic compound can lie far above the hull and still keep, since its bonds change only over high barriers.", "The groups are judged by their atoms' distances, and leave out bonds to metals.", "A label such as C1 counts that element's sites, in the structure's order.", "The formation energy is relative to graphite, H₂ molecules, O₂ molecules and N₂ molecules.", "Our list of phases has no other structure of this formula, so none was compared.", "In a crystal of molecules, the gap in r²SCAN+rVV10 was typically 35 to 45% narrower than by G₀W₀ in our tests."], "values": {"formation_energy_eV_per_atom": -0.19, "energy_above_hull_meV_per_atom": 186, "cohesive_energy_eV_per_atom": 5.25, "band_gap_eV": 2.71, "gap_is_direct": true, "least_direct_gap_eV": 2.71, "density_g_per_cm3": 1.5, "volume_Å3_per_atom": 8.99, "magnetic_order": "none", "covalent_groups_of_non_metals_per_formula_unit": {"C16H13NO3": 1}, "dimensions_of_bonding": 0, "is_polar": true, "nearest_neighbours_Å": {"H–N": 1.02, "C–H": 1.08, "C–O": 1.21, "C–C": 1.37, "C–N": 1.37}, "neighbours": {"C1": "3 H at 1.09 Å and 1 C at 1.50 Å", "C2, C3, C4, C5, C10, C13, C14 and C15": "1 H at 1.08 to 1.09 Å and 2 C at 1.37 to 1.41 Å (C–C–C 117 to 122°)", "C6": "1 O at 1.24 Å and 2 C at 1.46 and 1.50 Å", "C7": "1 H at 1.09 Å, 1 N at 1.41 Å, 1 O at 1.49 Å and 1 C at 1.50 Å", "C8, C9 and C12": "3 C at 1.38 to 1.50 Å", "C11": "1 N at 1.37 Å and 2 C at 1.40 and 1.41 Å", "C16": "2 O at 1.21 and 1.36 Å and 1 C at 1.47 Å", "H1, H2, H3, H4, H5, H6, H7, H8, H9, H11, H12 and H13": "1 C at 1.08 to 1.09 Å", "H10": "1 N at 1.02 Å, facing 1 O at 1.88 Å (N–H···O 168°)", "O1 and O3": "1 C at 1.21 to 1.24 Å", "O2": "2 C at 1.36 and 1.49 Å (111° apart)", "N": "1 H at 1.02 Å and 2 C at 1.37 and 1.41 Å (C–N–C 123°)"}, "lowest_mixture_of_other_formulas": [{"formula": "C", "share_of_atoms": 0.455}, {"formula": "NH3·H2O", "space_group": "Pbca", "share_of_atoms": 0.212, "formation_energy_eV_per_atom": -0.675}, {"formula": "H2O", "space_group": "R-3", "share_of_atoms": 0.182, "formation_energy_eV_per_atom": -1.067, "structure_is_from": "the Materials Project"}, {"formula": "CH4", "space_group": "I-43m", "share_of_atoms": 0.151, "formation_energy_eV_per_atom": -0.258, "structure_is_from": "the Materials Project"}], "energy_above_that_mixture_meV_per_atom": 186}, "structure": {"cell": {"a": 3.842, "b": 14.092, "c": 10.982, "beta": 94.14}, "sites": [["C", "2a", 0.0744, 0, 0.159], ["C", "2a", 0.0482, 0.6981, 0.7691], ["C", "2a", 0.0984, 0.1586, 0.7567], ["C", "2a", 0.1053, 0.7903, 0.7327], ["C", "2a", 0.1415, 0.2545, 0.731], ["C", "2a", 0.1222, 0.5684, 0.9252], ["C", "2a", 0.1886, 0.9877, 0.6735], ["C", "2a", 0.2037, 0.0938, 0.6721], ["C", "2a", 0.1748, 0.6658, 0.8846], ["C", "2a", 0.2852, 0.2849, 0.6243], ["C", "2a", 0.2897, 0.8538, 0.812], ["C", "2a", 0.3484, 0.1236, 0.5665], ["C", "2a", 0.3925, 0.2191, 0.5404], ["C", "2a", 0.3629, 0.7297, 0.9626], ["C", "2a", 0.4201, 0.8217, 0.9279], ["C", "2a", 0.4517, 0.0394, 0.4991], ["H", "2a", 0.0147, 0.6353, 0.1607], ["H", "2a", 0.0944, 0.1505, 0.2938], ["H", "2a", 0.0102, 0.8129, 0.6421], ["H", "2a", 0.0763, 0.4603, 0.3436], ["H", "2a", 0.1324, 0.9364, 0.108], ["H", "2a", 0.0601, 0.3068, 0.7954], ["H", "2a", 0.0833, 0.482, 0.7651], ["H", "2a", 0.3147, 0.0307, 0.2006], ["H", "2a", 0.3162, 0.3602, 0.6077], ["H", "2a", 0.492, 0.9873, 0.8403], ["H", "2a", 0.4659, 0.7046, 0.0512], ["H", "2a", 0.4295, 0.3705, 0.0129], ["H", "2a", 0.5117, 0.2409, 0.4583], ["O", "2a", 0.2418, 0.5413, 0.0268], ["O", "2a", 0.3634, 0.9607, 0.5617], ["O", "2a", 0.3998, 0.5339, 0.5941], ["N", "2a", 0.3514, 0.9459, 0.779]], "relaxed_in": "r²SCAN+rVV10", "before_relaxation": {"source": "a measured one from the Crystallography Open Database", "space_group": "P2_1", "cell": {"a": 4.024, "b": 14.312, "c": 11.111, "beta": 94}, "sites": [["C", "2a", 0.0116, 0, 0.154], ["C", "2a", 0.0807, 0.6968, 0.7721], ["C", "2a", 0.0863, 0.1524, 0.7496], ["C", "2a", 0.1229, 0.7877, 0.7347], ["C", "2a", 0.1278, 0.2457, 0.7219], ["C", "2a", 0.1667, 0.5698, 0.9269], ["C", "2a", 0.1812, 0.9831, 0.6721], ["C", "2a", 0.1939, 0.0878, 0.6687], ["C", "2a", 0.2033, 0.6669, 0.8845], ["C", "2a", 0.2691, 0.274, 0.6184], ["C", "2a", 0.2906, 0.8517, 0.811], ["C", "2a", 0.3347, 0.1155, 0.5653], ["C", "2a", 0.3749, 0.2091, 0.538], ["C", "2a", 0.3746, 0.7314, 0.96], ["C", "2a", 0.4177, 0.8218, 0.9247], ["C", "2a", 0.4339, 0.0326, 0.5005], ["H", "2a", 0.0097, 0.6341, 0.1804], ["H", "2a", 0.033, 0.1548, 0.2796], ["H", "2a", 0.039, 0.8062, 0.6582], ["H", "2a", 0.0514, 0.4625, 0.3364], ["H", "2a", 0.0506, 0.9442, 0.1092], ["H", "2a", 0.0582, 0.2909, 0.7749], ["H", "2a", 0.122, 0.4854, 0.7803], ["H", "2a", 0.2207, 0.0257, 0.1851], ["H", "2a", 0.293, 0.3374, 0.6028], ["H", "2a", 0.45, 0.9786, 0.83], ["H", "2a", 0.4611, 0.7124, 0.0359], ["H", "2a", 0.4679, 0.3636, 0.0234], ["H", "2a", 0.47, 0.2275, 0.4678], ["O", "2a", 0.2825, 0.5459, 0.0266], ["O", "2a", 0.3512, 0.9556, 0.5636], ["O", "2a", 0.4298, 0.5258, 0.5921], ["N", "2a", 0.3397, 0.9437, 0.7768]]}}, "measured": ["Measured at 296 K: a = 4.024 Å, b = 14.312 Å, c = 11.111 Å and β = 94.00° (Acta Crystallographica E, 2006; COD 2210383). The relaxed volume is 7.1% smaller. In the measured cell, the relaxed fractional coordinates put every atom but H within 0.26 Å of its measured place, and every H within 0.41 Å. A measured place of H is often rough, above all where it was found with X-rays, which hardly see H and put it too near the atom that it is bonded to."], "notes_on_the_results": {"notes": ["DFT reaches this structure both by itself and after a learned potential has taken the relaxation's first steps. No distortion of lower symmetry was looked for, except any that an order of spins or orbitals brings, so the crystal may be unstable against one.", "Its volume ends 7% smaller than in the measured structure from which it began. The calculation leaves out thermal and zero-point expansion.", "The strongest bonds, judged by their lengths, form separate C₁₆H₁₃O₃N groups, and the shortest contact between those is H–O at 1.88 Å. Between atoms other than H it is O–N at 2.88 Å.", "No moments survive from a start with parallel spins.", "The band gap is direct, at Γ."]}, "run_times": {"relaxation_and_ground_state": ["The learned potential PET-MAD, first guess at the structure, which DFT may not use (66 atoms): 59 s on 4 vCPUs (AMD EPYC).", "r²SCAN+rVV10 single point, 2 runs (66 atoms, 20 k-points, spin-polarised): 17 to 45 s each on 16 vCPUs (Intel Xeon).", "r²SCAN+rVV10 relaxation, 5 runs (66 atoms): from 18 s (12 k-points, 7 steps) to 87 s (72 k-points, 2 steps) on 16 vCPUs (Intel Xeon), summing to 3.6 min.", "r²SCAN+rVV10 single point with band energies, 2 runs (66 atoms, 20 k-points): 18 s (bands at 5 k-points) and 66 s (bands at 54 k-points) on 16 vCPUs (Intel Xeon).", "Together these used 1.7 vCPU-hours."]}}